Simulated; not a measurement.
{"formula": "CaRuIrSi2", "space_group": "I-4m2", "property": "plasma frequency and Fermi velocity", "method": {"name": "r²SCAN", "program": "The DFT code and BoltzTraP2 26.3.1", "known_error": "In our tests on 28 metals, its plasma frequencies missed the measured ones by 13% in the median and were mostly too high, most of all in the magnets Fe and FeSn, at 1.7 and 2.6 times the measured."}, "notes": ["BoltzTraP2 interpolated the bands from 264 irreducible k-points. The sums over the Fermi surface are at 300 K, without spin–orbit coupling. The plasma frequency is Drude's, unscreened. All electrons are taken to have one mean free path λ, which isn't calculated. Correlations that make electrons heavier are left out."], "structure": {"cell": {"a": 4.146, "c": 9.757}, "sites": [["Ca", "2a", 0, 0, 0], ["Ru", "2c", 0, 0.5, 0.25], ["Ir", "2d", 0, 0.5, 0.75], ["Si", "4e", 0, 0, 0.3683]], "relaxed_in": "r²SCAN", "starting_structure": "a calculated one from the Open Quantum Materials Database"}, "values": {"plasma_frequency_eV": 3.95, "rms_fermi_velocity_1e5_m_per_s": 4.44, "resistivity_times_mean_free_path_1e-16_ohm_m2": 15.2, "lowest_plasma_frequency_eV": 3.69, "highest_plasma_frequency_eV": 4.42, "resistivity_times_mean_free_path_along_best_axis_1e-16_ohm_m2": 11.7, "resistivity_times_mean_free_path_along_worst_axis_1e-16_ohm_m2": 17.9}, "ground_state": {"method": "r²SCAN", "program": "dft", "energy_above_hull_meV_per_atom": 0, "magnetic_order": "none"}, "notes_on_the_results": {"notes": ["The plasma frequency is 3.69 eV in the ab plane and 4.42 along c, with a root mean square of 3.95. On their own k-mesh, these sums have 0.51 states per eV and atom at the Fermi level.", "The resistivity times λ is 17.9 × 10⁻¹⁶ Ω m² in the ab plane and 11.7 along c, with a harmonic mean of 15.2."]}, "run_times": {"this_property": ["r²SCAN single point with band energies, 3 runs (5 atoms, 512 k-points): from 17 s (bands at 89 k-points) to 33 s (bands at 264 k-points) on 4 vCPUs (AMD EPYC), summing to 81 s.", "BoltzTraP2, band interpolation and Boltzmann transport, 2 runs (5 atoms, 4 bands): 8 s (89 irreducible k-points) and 9 s (264 irreducible k-points) on 4 vCPUs (Intel Xeon).", "Together these used 6.5 vCPU-minutes."]}}